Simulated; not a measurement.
{"formula": "Hf3Si2", "space_group": "P4/mbm", "property": "vacancy", "of": {"defect": "Hf vacancy", "site": ["Hf", "2a", 0, 0, 0], "charge": 0}, "method": {"name": "r²SCAN supercell, relaxed in a fixed cell", "program": "dft", "known_error": "In 25 pure metals the vacancy's energy was 0.3 eV from the measured one on average and up to 1.1 eV off; no alloy or metallic compound was checked, and of magnetic compounds only two oxides, whose O vacancies were 0.3 and 0.9 eV too high."}, "notes": ["It is in a supercell of 60 atoms that repeats every 9.9 Å.", "Its cell was run without spin, so no moment was looked for.", "In the compound the chemical potential of Hf is at most its element's, and wherever it is lower, the vacancy costs less by as much.", "An element's sites are numbered in the order in which the structure lists them.", "The values leave out spin–orbit coupling."], "values": {"formation_energy_with_its_atom_put_in_its_element_eV": 3.49, "the_same_with_no_atom_moved_eV": 3.68, "element_as": "hcp Hf (space group P6_3/mmc)", "change_of_net_moment_muB": null}, "structure": {"cell": {"a": 7.001, "c": 3.658}, "sites": [["Hf", "2a", 0, 0, 0], ["Hf", "4h", 0.1732, 0.6732, 0.5], ["Si", "4g", 0.3764, 0.8764, 0]], "relaxed_in": "r²SCAN", "starting_structure": "a calculated one from the Materials Project"}, "ground_state": {"method": "r²SCAN", "program": "dft", "energy_above_hull_meV_per_atom": 0, "magnetic_order": "none"}, "notes_on_the_results": {"notes": ["Of the sites that DFT relaxed, the cheapest is Hf1.", "Relaxing moves the nearest atoms: 4 Si by 0.03 Å outwards on average; 8 Hf by 0.04 Å inwards on average.", "A learned potential (PET-OMat) gave DFT its first guesses, and found no other low minimum by pushing the atoms around this vacancy. Also relaxed: Hf2, 0.62 eV higher (its largest move is Si's 0.07 Å)."]}, "run_times": {"this_property": ["The learned potential PET-OMat, relaxations of a supercell with a vacancy (59 atoms, 2 defect positions): 20 s on 16 vCPUs (AMD EPYC).", "r²SCAN relaxation in a fixed cell, 3 runs (3×3×3 k-mesh): from 34 s (60 atoms, 4 steps) to 1.8 min (59 atoms, 5 steps) on 16 vCPUs (AMD EPYC), summing to 2.9 min.", "r²SCAN single point, 2 runs (10 atoms): 12 s (162 k-points) and 33 s (768 k-points) on 4 vCPUs (AMD EPYC).", "r²SCAN single point, 3 runs (59 atoms): from 27 s (3×3×3 k-mesh) to 1.7 min (128 k-points) on 16 vCPUs, summing to 3.1 min.", "Together these used 1.7 vCPU-hours.", "Its runs, timed or not, include those on the perfect crystal, but not any shared ones behind its element's energy."]}}